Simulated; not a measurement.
{"formula": "Sr2Rh2Zn15", "space_group": "R-3m", "property": "plasma frequency and Fermi velocity", "method": {"name": "r²SCAN", "program": "The DFT code and BoltzTraP2 26.3.1", "known_error": "In our tests on 28 metals, its plasma frequencies missed the measured ones by 13% in the median and were mostly too high, most of all in the magnets Fe and FeSn, at 1.7 and 2.6 times the measured."}, "notes": ["BoltzTraP2 interpolated the bands from 1353 irreducible k-points. The sums over the Fermi surface are at 300 K, without spin–orbit coupling. The plasma frequency is Drude's, unscreened. All electrons are taken to have one mean free path λ, which isn't calculated. Correlations that make electrons heavier are left out."], "values": {"plasma_frequency_eV": 3.71, "rms_fermi_velocity_1e5_m_per_s": 4.72, "resistivity_times_mean_free_path_1e-16_ohm_m2": 18.1, "lowest_plasma_frequency_eV": 3.41, "highest_plasma_frequency_eV": 4.24, "resistivity_times_mean_free_path_along_best_axis_1e-16_ohm_m2": 14.1, "resistivity_times_mean_free_path_along_worst_axis_1e-16_ohm_m2": 21.0}, "structure": {"cell": {"a": 9.063, "c": 13.069}, "sites": [["Sr", "6c", 0, 0, 0.3417], ["Rh", "6c", 0, 0, 0.1055], ["Zn", "9d", 0.5, 0, 0.5], ["Zn", "18f", 0.278, 0, 0], ["Zn", "18h", 0.1621, 0.8379, 0.1793]], "relaxed_in": "r²SCAN", "starting_structure": "a calculated one from the Alexandria database"}, "ground_state": {"method": "r²SCAN", "program": "dft", "energy_above_hull_meV_per_atom": 59, "magnetic_order": "none"}, "notes_on_the_results": {"notes": ["The plasma frequency is 3.41 eV in the ab plane and 4.24 along c, with a root mean square of 3.71. On their own k-mesh, these sums have 0.38 states per eV and atom at the Fermi level.", "The resistivity times λ is 21.0 × 10⁻¹⁶ Ω m² in the ab plane and 14.1 along c, with a harmonic mean of 18.1."]}, "run_times": {"this_property": ["r²SCAN single point with band energies, 9 runs (19 atoms, 175 k-points): from 10 s (bands at 35 k-points) to 8.2 min (bands at 1,353 k-points) on 16 vCPUs, summing to 15 min.", "BoltzTraP2, band interpolation and Boltzmann transport, 5 runs (19 atoms, 9 bands): from 4 s (35 irreducible k-points) to 12 s (1,353 irreducible k-points) on 4 vCPUs (Intel Xeon), summing to 32 s.", "Together these used 4.0 vCPU-hours."]}}